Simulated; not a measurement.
{"formula": "K2LiPdF6", "space_group": "I4/mmm", "property": "effective masses", "method": {"name": "r²SCAN without spin–orbit coupling or phonons, as the bare bands' conductivity masses, averaged over each edge's carriers at 300 K", "program": "The DFT code and BoltzTraP2 26.3.1"}, "notes": ["A carrier's mass is the harmonic mean over directions.", "The distance to the next band is the least at one k-point, among the states within 0.1 eV of the edge.", "The moments are held in their order, which a real crystal may have lost at 300 K. Another order, even of nearly the same energy, can halve or double a heavy mass.", "The remaining notes are on the crystal's structure and ground state.", "r²SCAN can choose the wrong magnetic order, or give one to a crystal that really has none."], "caution": "Some of these results are doubtful; see the notes after them.", "structure": {"cell": {"a": 5.669, "c": 8.27}, "sites": [["K", "4d", 0, 0.5, 0.25], ["Li", "2a", 0, 0, 0], ["Pd", "2b", 0, 0, 0.5], ["F", "4e", 0, 0, 0.2376], ["F", "8h", 0.2555, 0.2555, 0]], "relaxed_in": "r²SCAN", "starting_structure": "a calculated one from the Materials Project"}, "values": {"electron_mass_mₑ": 3.6, "electron_masses_by_direction_mₑ": {"in the ab plane": 3.1, "along c": 5.3}, "electron_density_of_states_mass_mₑ": 3.1, "effective_density_of_conduction_states_at_300_K_per_cm3": 1.4e+20, "distance_to_the_next_conduction_band_of_its_spin_eV": 0.53, "hole_mass_mₑ": 26, "hole_masses_by_direction_mₑ": {"in the ab plane": 25, "along c": 28}, "hole_density_of_states_mass_mₑ": 18, "effective_density_of_valence_states_at_300_K_per_cm3": 2e+21, "distance_to_the_next_valence_band_of_its_spin_eV": 0.99}, "ground_state": {"method": "r²SCAN", "program": "dft", "energy_above_hull_meV_per_atom": 4, "magnetic_order": "antiferromagnetic"}, "notes_on_the_results": {"notes": ["The gap of these bands, 0.96 eV, is well under HSE06's, 2.69, so their edges may be other states than the real ones, or have other shapes.", "The magnetic cell is twice as large as the crystal's primitive cell. That folds the bands, so the next band can be the same one, brought from another wavevector.", "The remaining notes are on the crystal's structure and ground state.", "Learned potentials relaxed some other structures of this formula and put them higher, and DFT didn't calculate them, so one may still be lower.", "Without a U, the gap in r²SCAN of a compound with moments on an open d shell can be several times too narrow."], "on_the_method": {"known_error": "We have no test on magnets or on bands as narrow as its electrons' and holes', whose masses depend strongly on the functional, and whose real carriers often hop as small polarons."}}, "run_times": {"this_property": ["r²SCAN single point with band energies, 4 runs (20 atoms, 150 k-points, spin-polarised): from 22 s (bands at 30 k-points) to 58 s (bands at 320 k-points) on 16 vCPUs (Intel Xeon), summing to 2.2 min.", "BoltzTraP2, band interpolation and Boltzmann transport (20 atoms, 4 bands, 76 irreducible k-points): 3 s on 4 vCPUs (AMD EPYC).", "Together these used 36 vCPU-minutes."]}}